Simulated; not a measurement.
{"formula": "Y2MnCrO6", "space_group": "P2_1/c", "property": "magnetic ordering temperature, exchange couplings and magnons", "method": {"name": "r²SCAN+U (U = 1.7 eV on Mn and 1 eV on Cr) fit to collinear orders' energies, with a classical Monte Carlo", "program": "The DFT code and UppASD 6.0.2", "known_error": "On oxides and fluorides with a U it was mostly too low, and came within a quarter of the measured ordering temperature for 7 of 9 in our first test but only 1 of 11 in a second, where it gave 0.1 to 2 times the measured one, and it was far too high for a ferromagnetic iodide."}, "notes": ["These values belong to the calculated collinear order, which may well not be the real one, and another order would have others.", "The couplings are from the energies of collinear orders, with the relaxed crystal held. 24 runs were made, in cells of up to 40 atoms. The k-meshes have 24 to 48 points.", "The model leaves out anisotropy, which can hold a collinear order against a small gain.", "The Curie–Weiss temperature is much rougher than an ordering temperature, and can have the wrong sign where couplings compete.", "A coupling's neighbours are the number of such pairs that an atom of its first site has, on average.", "With a U the couplings and magnons may still be too strong. Classical spins order too low, which can hide that in the temperature.", "The remaining notes are on the crystal's structure and ground state.", "In our tests on oxides, the gap in r²SCAN with a U missed measured ones by 0.5 eV on average, and was about as often too wide as too narrow.", "r²SCAN+U can choose the wrong magnetic order, or give one to a crystal that really has none."], "caution": "Some of these results are doubtful; see the notes after them.", "structure": {"cell": {"a": 5.291, "b": 5.679, "c": 9.047, "beta": 125.21}, "sites": [["Y", "4e", 0.2696, 0.074, 0.7506], ["Mn", "2a", 0, 0, 0], ["Cr", "2d", 0.5, 0, 0.5], ["O", "4e", 0.1359, 0.0372, 0.2445], ["O", "4e", 0.2535, 0.6838, 0.0568], ["O", "4e", 0.3649, 0.1953, 0.0524]], "relaxed_in": "r²SCAN+U (U = 1.7 eV on Mn and 1 eV on Cr)", "starting_structure": "a calculated one from the Materials Project"}, "values": {"neel_temperature_K": null, "mean_field_temperature_K": null, "curie_weiss_temperature_K": -4.0, "model_keeps_the_order": false, "magnon_bandwidth_meV": null, "mean_spins_with_what_they_induce_μB": {"Mn": 4.0, "Cr": 3.0}, "chief_couplings": [{"pair": "Mn–Cr", "distance_Å": 3.7, "neighbours": 2, "spins": "half opposed", "J_meV": 1.1}, {"pair": "Mn–Cr", "distance_Å": 3.88, "neighbours": 2, "spins": "opposed", "J_meV": -3.97}, {"pair": "Mn–Cr", "distance_Å": 3.88, "neighbours": 2, "spins": "parallel", "J_meV": 2.07}, {"pair": "Mn–Mn", "distance_Å": 5.29, "neighbours": 2, "spins": "opposed", "J_meV": -0.2}, {"pair": "Mn–Mn", "distance_Å": 5.34, "neighbours": 4, "spins": "half opposed", "J_meV": -0.09}, {"pair": "Mn–Mn", "distance_Å": 7.39, "neighbours": 2, "spins": "opposed", "J_meV": 1.02}, {"pair": "Cr–Cr", "distance_Å": 5.29, "neighbours": 2, "spins": "opposed", "J_meV": 0.42}, {"pair": "Cr–Cr", "distance_Å": 5.34, "neighbours": 4, "spins": "half opposed", "J_meV": -0.28}, {"pair": "Cr–Cr", "distance_Å": 5.38, "neighbours": 4, "spins": "half opposed", "J_meV": -0.12}]}, "ground_state": {"method": "r²SCAN+U", "program": "dft", "energy_above_hull_meV_per_atom": 26, "magnetic_order": "antiferromagnetic"}, "notes_on_the_results": {"notes": ["They are fitted to E = −Σ J e·e over pairs of unit vectors, so a positive J favours parallel spins. There are 15 couplings, out to 7.4 Å, which take in those of longer bonds. Of the couplings, 6 are too small to tell from none, and taken as none. The fit has no separate term for 2 bonds within that reach. The fit misses the energies by 0.09 meV per spin, where those energies span 12 meV per spin.", "All of one atom's couplings add up to: Mn +10.5, Cr +11.2 meV. In such a sum each counts as positive where it favours this order. In the model, parallel spins lie 6.1 meV per spin above this order, with the structure held.", "Cooled in UppASD, the model ends in a spiral or canted state, 1.1 meV per spin below this order. That gain is 17.0% of the cooled state's energy. In that state the Mn–Cr pairs at 3.70 Å that are opposed in this order have a mean cosine of +0.18, and the Mn–Mn pairs at 7.39 Å that are opposed in this order have a mean cosine of +1.00.", "In a classical Monte Carlo (UppASD) the cooled state orders at 31 K, against 51 K in mean field. Since that state isn't the collinear order that was calculated, neither of its temperatures is given as a value.", "With the same couplings, quantum spins that all had one S would have mean-field and Curie–Weiss temperatures (S + 1)/S times as large as these classical ones. But the model's moments differ in size, and if the real spins do too, no such factor holds.", "The remaining notes are on the crystal's structure and ground state.", "Another structure of this formula, one from the Materials Project in space group P2_1/c too but with its atoms arranged differently, lies 16 meV per atom below the crystal."]}, "run_times": {"this_property": ["r²SCAN+U single point, 22 runs (spin-polarised): from 12 s (20 atoms, 48 k-points) to 1.9 min (40 atoms, 24 k-points) on 16 vCPUs, summing to 11 min.", "r²SCAN+U single point, 2 runs (20 atoms, 48 k-points, spin-polarised): 28 to 29 s each on 4 vCPUs (AMD EPYC).", "UppASD, classical Heisenberg Monte Carlo temperature scan with the model's ground state (8 spins and 60 couplings per cell, supercells of some thousands of spins): 37 s on 16 vCPUs (AMD EPYC).", "Together these used 3.2 vCPU-hours."]}}